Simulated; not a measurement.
{"formula": "Cs3Li2PbF9", "space_group": "P-3m1", "property": "refractive index and optical absorption", "method": {"name": "r²SCAN by independent particles, moved to HSE06's gap, without excitons, local fields, phonons or spin–orbit coupling", "program": "dft", "known_error": "In our tests on 54 crystals with direct gaps over 1.2 eV, it missed the refractive index measured below the gap by 3% on average, while Abbe numbers were about a quarter too high, and absorption near the edge was often only half the measured."}, "notes": ["If p, d or f levels of Pb form a band edge, spin–orbit coupling mixes them, which can brighten a weak or forbidden transition, though not one that parity forbids, and can shrink the spread between polarisations.", "The onsets rest on HSE06's gap, which is too narrow in such halides, and leave out excitons, which lower a real edge and so take back part of that error. In our tests on five, that gap lay from 1.5 eV under the measured edge of absorption to 0.3 above it.", "The remaining notes are on the crystal's structure and ground state.", "The gap of a halide in r²SCAN is typically 25 to 35% too narrow, by our tests."], "caution": "Some of these results are doubtful; see the notes after them.", "structure": {"cell": {"a": 6.194, "c": 8.121}, "sites": [["Cs", "1a", 0, 0, 0], ["Cs", "2d", "1/3", "2/3", 0.3131], ["Li", "2d", "1/3", "2/3", 0.9282], ["Pb", "1b", 0, 0, 0.5], ["F", "3e", 0.5, 0, 0], ["F", "6i", 0.1575, 0.8425, 0.6487]], "relaxed_in": "r²SCAN", "starting_structure": "a calculated one from the Alexandria database"}, "values": {"refractive_index_at_long_wavelengths": 1.52, "electronic_permittivity": 2.3, "refractive_index_at_589_nm": 1.53, "refractive_index_at_589_nm_by_polarisation": {"across c": 1.53, "along c": 1.54}, "birefringence_at_long_wavelengths": 0.008, "birefringence_at_589_nm": 0.009, "abbe_number": 60, "onset_of_direct_absorption_at_1_per_μm_eV": 4.97, "onset_above_band_gap_eV": 0.42, "onset_of_direct_absorption_at_10_per_μm_eV": 6.43, "direct_absorption_at_589_nm_per_μm": 0, "efficiency_of_an_ideal_solar_cell_0.5_μm_thick_by_direct_absorption_percent": 0.0}, "ground_state": {"method": "r²SCAN", "program": "dft", "energy_above_hull_meV_per_atom": 45, "magnetic_order": "none"}, "notes_on_the_results": {"notes": ["Every transition is moved up by 1.35 eV, which makes the least direct gap 4.55 eV, as in HSE06. That is also its band gap.", "The transition across r²SCAN's least direct gap, at Γ, is weak: its Kane energy 2|p|²/m is 0.06 eV, as a mean over polarisations (0.09 across c and 0.00 along c). That is summed over the 2 transitions within about 0.03 eV of the lowest. The first transition at that point whose mean Kane energy is 1 eV or more lies 1.61 eV higher.", "Direct absorption that is under 1 per μm, but can still matter in a thick piece, begins at the least direct gap of 4.55 eV.", "Some polarisation reaches 1 per μm at 4.95 eV, and at 5.18 eV all of them do, a spread of 0.23 eV. By axis, it is first reached at 5.18 eV across c and 4.95 eV along c.", "Up to 12 eV, the mean ε₂, smoothed by 0.1 eV, has 5 peaks, of which the lowest in energy and the most prominent are 0.17 at 5.3 eV, 1.2 at 6.8 eV, 2.6 at 8.5 eV and 2.8 at 11.4 eV.", "Spin–orbit coupling, which is left out, narrows the least direct gap by 0.06 eV, and may move the onsets by as much."]}, "run_times": {"this_property": ["HSE06 single point with band energies (15 atoms, 18 k-points, bands at 2 k-points): 18 s on 16 vCPUs (Intel Xeon).", "r²SCAN single point with independent-particle optics (15 atoms, 100 k-points, 109 bands, k·p interpolation between the k-points): 83 s on 4 vCPUs (Intel Xeon).", "r²SCAN single point with independent-particle optics (15 atoms, 100 k-points, 1 k-point for the optics, 27 empty bands): 19 s on 4 vCPUs (Intel Xeon).", "Together these used 12 vCPU-minutes."]}}